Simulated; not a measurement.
{"subject": "3C-SiC with Tl on 6.25% of the Si sites (3.0×10²¹ cm⁻³)", "series": ["Dopants on 6.25% of the Si sites of 3C-SiC (3.0×10²¹ cm⁻³)", "Tl on Si in 3C-SiC"], "host": {"name": "3C-SiC", "space_group": "F-43m", "conventional_vectors_ang": {"a": [4.357, 0.0, 0.0], "b": [0.0, 0.0, 4.357], "c": [0.0, -4.357, 0.0]}, "about": "Its lattice was relaxed beforehand in our DFT code, with r²SCAN.", "conduction_edge_at": "X", "valence_edge_at": "Γ"}, "cell": {"about": "One neutral dopant in a periodic cell with the undoped lattice, so the dopants form an ordered array, all of them substitutional, with no pairs, clusters or compensating defects. It doesn't show whether so much can be dissolved, or how much of it would be active in a real sample. In particular, one neutral dopant can't form a negative DX centre by taking another's electron.", "formula": "Si15C16Tl", "nearest_dopants_apart_ang": 7.5, "vectors_ang": [[-4.357, 4.357, 4.357], [4.357, -4.357, 4.357], [4.357, 4.357, -4.357]]}, "structure": {"method": "r²SCAN in VASP 6.6.1 (our patched build), on a k-mesh of 4×4×4, shifted off Γ, with our own optimiser. PBEsol first relaxed 6 starts with no symmetry in a cell of 64 atoms: the dopant on its site, with its neighbours moved out or in, with a bond broken in either of two ways, and shaken. r²SCAN then relaxed the lowest few there, each with the symmetry that it nearly had, and the best once more with no symmetry and a bond stretched. The lowest, and up to three others that might be lower at this concentration, were then relaxed in this cell. A form with less symmetry is taken only if it's lower by about 0.03 eV. In r²SCAN, a dopant whose valence differs from the replaced atom's began with a moment, and unless one is given lost it, or was lower without it. A hybrid's own relaxation, which wasn't run, might trap a carrier that this leaves free.", "site": "Si site, beside 4 C", "point_group": "-43m", "keeps_the_site's_symmetry": true, "dopant's_move_ang": 0.0, "bonds_ang": ["C 2.159", "C 2.159", "C 2.159", "C 2.159"], "the_replaced_atom's_bonds_ang": ["C 1.887", "C 1.887", "C 1.887", "C 1.887"], "atoms_near_the_dopant_ang": ["Tl 0.000 0.000 0.000", "C -1.247 -1.247 1.247", "C -1.247 1.247 -1.247", "C 1.247 -1.247 -1.247", "C 1.247 1.247 1.247", "Si -0.011 -2.206 2.206", "Si -0.011 2.206 -2.206", "Si -2.206 -0.011 2.206", "Si 2.206 2.206 0.011", "Si 2.206 0.011 2.206", "Si -2.206 2.206 -0.011", "Si 0.011 2.206 2.206", "Si 0.011 -2.206 -2.206", "Si 2.206 -0.011 -2.206", "Si 2.206 -2.206 -0.011", "Si -2.206 0.011 -2.206", "Si -2.206 -2.206 0.011", "C 1.067 -3.262 1.067", "C 1.067 1.067 -3.262", "C -1.067 -1.067 -3.262", "C -1.067 -3.262 -1.067", "C -3.263 -1.067 -1.067", "C 3.262 1.067 -1.067", "C 3.262 -1.067 1.067", "C 1.067 3.262 -1.067", "C 1.067 -1.067 3.262", "C -3.263 1.067 1.067", "C -1.067 3.262 1.067", "C -1.067 1.067 3.263"]}, "lattice_strain": {"method": "r²SCAN in VASP 6.6.1 (our patched build): the doped cell's stress, less the undoped cell's and corrected for the plane waves' cutoff and the forces left on its atoms, over the host's stiffness. This is the strain that would free the cell, to first order, averaged over the dopant's orientations. It includes the free carriers' own effect. The bands below are at the undoped lattice, and the gap's further change is the undoped host's under this strain, in r²SCAN.", "known_error": "Against measured lattices, for 17 dopants in Si, Ge, diamond, GaAs, GaSb and two oxides, the median error in the strain over the dopants' density was 0.25 Å³, or 9%, with every sign right, which passed our check. In those oxides, Nb's in SrTiO₃ was 1% too large, and Sn's in In₂O₃ 37% too small. It has no layered host.", "mean_linear_strain_percent": 1.233, "linear_strain_over_the_dopants'_density_ang3": 4.08, "gap's_further_change_eV": 0.024}, "bands": {"method": "Each method is a self-consistent run in VASP 6.6.1 (our patched build) on the structure above, with a Gaussian smearing of 0.08 eV and no spin–orbit coupling. Our own script unfolds its orbitals by projecting them on the host's Bloch states. A doped cell's band edge is where most of the weight of the host's edge state has gone, so the dopant's own states may lie in the gap beyond it. Where the dopant splits degenerate states, an edge or valley is the mean of those that fold onto one k-point of the cell. Changes are from the same cell with no dopant, and an edge's own shift is against the mean potential at the cores of the host's atoms beyond the dopant's neighbours. A share on an atom is that of the weight within all the atoms' spheres. Carriers count as free where over half of their orbital (or 35%, if that gives a whole number of them) lies on the host's few states nearest the edge, or nearly all on its nearest dozen, and the edge itself holds some. Two filled orbitals that share one such state evenly count as one. The plane waves reach 430 eV, with the PAW files C_GW, Si_GW and Tl_d_GW. Levels are from the doped cell's valence edge, and their ranges are over the k-points that were run. The dopant's own are the states with over a quarter of their weight on it, within the energies that were looked at. For these levels, an edge that isn't well defined is taken as the undoped cell's, aligned by the potential at the cores, or, in a cell with no free carriers or partly filled band, as its lowest empty level, if that is higher.", "known_error": "Which of a dopant's carriers are bound, and its own levels, weren't checked against measurements, and one dopant in a cell can't be a mixture of charge states. Mo on 6.25% of In₂O₃'s In sites has no free electrons here in HSE06, though measured Mo-doped films have 2 to 5×10²⁰ cm⁻³. In our tests on F in ZnO and Al in Si, a cutoff of 620 eV with finer grids moved the meta-GGAs' change of gap, Fermi level and mass by at most 1%. For Al in 54 atoms of Si, a finer k-mesh moved HSE06's by 3%, 1% and under 1%. The array's shape matters. For 147 dopants in two shapes of cell, scaled to one concentration, r²SCAN's change of gap differed by a median of 0.012 eV (28% of it), and for one in ten by over 0.04 eV, or more than its own size.", "HSE06, a screened hybrid": {"k_mesh": "3×3×3, through Γ", "spin": "It was started with a moment, and lost it.", "outcome": "The dopant mixes so strongly with the host's valence band that its holes are neither clearly free nor clearly bound, so they are given no number, Fermi level or mass.", "undoped_gap_eV": 2.223, "conduction_edge": {"shift_eV": 0.31, "weight_kept_percent": 89, "on_the_dopant_percent": 6.1}, "valence_edge": {"note": "It isn't well defined, since the dopant spreads its weight over levels that lie well apart.", "split_between": [{"shift_eV": -0.599, "weight_percent": 35}, {"shift_eV": 0.442, "weight_percent": 55}]}, "impurity_bands_in_the_gap": [{"mean_eV": 0.21, "range_eV": [-0.04, 0.43], "filled_percent": 58, "on_the_dopant_percent": 14, "on_its_neighbours_percent": 35, "can_hold_electrons": 2}], "energies_looked_at_eV": [-1.3, 6.0], "notes": ["It may also have a state with a moment, as another method does. Their energies weren't compared."]}, "r²SCAN, a meta-GGA": {"k_mesh": "6×6×6, shifted off Γ", "spin": "It was started with a moment, and lost it.", "outcome": "The dopant mixes so strongly with the host's valence band that its holes are neither clearly free nor clearly bound, so they are given no number, Fermi level or mass.", "undoped_gap_eV": 1.72, "conduction_edge": {"shift_eV": 0.319, "weight_kept_percent": 87, "on_the_dopant_percent": 6.3}, "valence_edge": {"note": "It isn't well defined, since the dopant spreads its weight over levels that lie well apart.", "split_between": [{"shift_eV": -0.594, "weight_percent": 33}, {"shift_eV": 0.31, "weight_percent": 56}]}, "impurity_bands_in_the_gap": [{"mean_eV": 0.12, "range_eV": [-0.1, 0.31], "filled_percent": 61, "on_the_dopant_percent": 14, "on_its_neighbours_percent": 35, "can_hold_electrons": 2}], "energies_looked_at_eV": [-1.4, 5.5], "notes": ["It may also have a state with a moment, as another method does. Their energies weren't compared."]}, "TASK, a meta-GGA made for band gaps": {"k_mesh": "6×6×6, shifted off Γ", "spin": "It was started with a moment, and lost it.", "outcome": "The dopant mixes so strongly with the host's valence band that its holes are neither clearly free nor clearly bound, so they are given no number, Fermi level or mass.", "undoped_gap_eV": 1.99, "conduction_edge": {"shift_eV": 0.341, "weight_kept_percent": 88, "on_the_dopant_percent": 6.4}, "valence_edge": {"note": "It isn't well defined, since the dopant spreads its weight over levels that lie well apart.", "split_between": [{"shift_eV": -0.628, "weight_percent": 32}, {"shift_eV": 0.334, "weight_percent": 57}]}, "impurity_bands_in_the_gap": [{"mean_eV": 0.12, "range_eV": [-0.11, 0.32], "filled_percent": 61, "on_the_dopant_percent": 14, "on_its_neighbours_percent": 36, "can_hold_electrons": 2}], "energies_looked_at_eV": [-1.3, 5.8], "notes": ["It may also have a state with a moment, as another method does. Their energies weren't compared."]}, "LAK, a meta-GGA made for gaps and bonding": {"k_mesh": "6×6×6, shifted off Γ", "spin": "It was started with a moment, and the array's moments are all parallel. An edge's level is the two spins' mean.", "outcome": "The dopant mixes so strongly with the host's valence band that its holes are neither clearly free nor clearly bound, so they are given no number, Fermi level or mass.", "undoped_gap_eV": 2.134, "conduction_edge": {"shift_eV": 0.282, "weight_kept_percent": 89, "on_the_dopant_percent": 6.0, "minority_spin_over_majority_eV": 0.001}, "valence_edge": {"note": "It isn't well defined, since the dopant spreads its weight over levels that lie well apart.", "split_in_the_minority_spin_between": [{"shift_eV": -0.567, "weight_percent": 37}, {"shift_eV": 0.411, "weight_percent": 53}]}, "impurity_bands_in_the_gap": [{"spin": "majority", "mean_eV": 0.11, "range_eV": [-0.14, 0.36], "filled_percent": 81, "on_the_dopant_percent": 16, "on_its_neighbours_percent": 37, "can_hold_electrons": 2}, {"spin": "minority", "mean_eV": 0.16, "range_eV": [-0.09, 0.41], "filled_percent": 71, "on_the_dopant_percent": 16, "on_its_neighbours_percent": 37, "can_hold_electrons": 2}], "energies_looked_at_eV": [-1.4, 5.9]}}, "run_times": ["PBEsol relaxation of a doped cell in VASP, 6 runs (64 atoms): 113 to 283 s each on 8 vCPUs (AMD EPYC, Intel Xeon).", "r²SCAN relaxation of a doped cell in VASP (64 atoms): 608 s on 16 vCPUs (Intel Xeon).", "r²SCAN relaxation of a doped cell in VASP (64 atoms): 816 s on 32 vCPUs (AMD EPYC).", "r²SCAN relaxation of a doped cell in VASP, 2 runs (32 atoms): 247 to 781 s each on 8 vCPUs (AMD EPYC, Intel Xeon).", "r²SCAN bands of the doped cell in VASP, 2 runs (32 atoms): 388 to 389 s each on 16 vCPUs (AMD EPYC).", "r²SCAN stress of the doped cell in VASP (32 atoms): 797 s on 8 vCPUs (AMD EPYC).", "r²SCAN stress of the undoped cell in VASP (32 atoms): 257 s on 8 vCPUs (AMD EPYC).", "r²SCAN bands of the undoped cell in VASP (32 atoms): 276 s on 8 vCPUs (AMD EPYC).", "r²SCAN bands of the undoped cell with carriers in a uniform background in VASP (32 atoms): 284 s on 8 vCPUs (AMD EPYC).", "TASK bands of the doped cell in VASP (32 atoms): 239 s on 16 vCPUs (Intel Xeon).", "TASK bands of the undoped cell in VASP (32 atoms): 304 s on 8 vCPUs (AMD EPYC).", "TASK bands of the undoped cell with carriers in a uniform background in VASP (32 atoms): 198 s on 8 vCPUs (AMD EPYC).", "LAK bands of the doped cell in VASP (32 atoms): 317 s on 16 vCPUs (Intel Xeon).", "LAK bands of the undoped cell in VASP (32 atoms): 337 s on 8 vCPUs (AMD EPYC).", "LAK bands of the undoped cell with carriers in a uniform background in VASP (32 atoms): 338 s on 8 vCPUs (AMD EPYC).", "HSE06 bands of the doped cell in VASP (32 atoms): 2,523 s on 32 vCPUs (AMD EPYC).", "HSE06 bands of the undoped cell in VASP (32 atoms): 703 s on 32 vCPUs (AMD EPYC).", "HSE06 bands of the undoped cell with carriers in a uniform background in VASP (32 atoms): 733 s on 32 vCPUs (AMD EPYC)."]}